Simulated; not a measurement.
{"formula": "Ba3Al4O9", "space_group": "P-1", "property": "point defect", "of": {"defect": "interstitial H"}, "method": {"name": "HSE06 supercell at one k-point, with the atoms held where r²SCAN left them after a search in PBEsol, and corrected for its size", "program": "VASP 6.6.1, with our DFT code for the band gap and the permittivities, and pydefect 0.10.1 for the correction", "known_error": "Hydrogen's levels were 0.09 eV from measured ones on average in eight semiconductors, though in wide gaps it came out deep where a shallow state is also seen."}, "notes": ["Charges from +1 to −1 were calculated, in a supercell of 96 atoms whose images lie 12.1 Å apart. There, at one mean-value k-point, away from Γ, VASP relaxed eleven defect structures with PBEsol, and then, with r²SCAN, the best at each charge that the defect held. A relaxation stops, often at its first step in the second functional, once it is predicted to gain under 4 meV more in the first or 8 meV in the second, and that gain is counted. One that runs out of steps may have up to 50 meV left. The size correction (after Kumagai and Oba) uses a static permittivity of 8.7 to 10.1 by axis.", "Only its likeliest places were calculated, so a lower one may have been missed. Only the nearest neighbours are listed, so longer bonds may be left out.", "The remaining notes are on the crystal's structure and ground state.", "The gap in r²SCAN is typically 20 to 30% too narrow, by our tests."], "caution": "Some of these results are doubtful; see the notes after them.", "structure": {"cell": {"a": 6.934, "b": 8.154, "c": 9.764, "alpha": 85.05, "beta": 73.61, "gamma": 73.7}, "sites": [["Ba", "2i", 0.0485, 0.0545, 0.1945], ["Ba", "2i", 0.1764, 0.5607, 0.1523], ["Ba", "2i", 0.3032, 0.2176, 0.4627], ["Al", "2i", 0.2607, 0.7221, 0.433], ["Al", "2i", 0.3338, 0.5581, 0.7323], ["Al", "2i", 0.414, 0.1848, 0.8057], ["Al", "2i", 0.4339, 0.8225, 0.9112], ["O", "2i", 0.0386, 0.7902, 0.371], ["O", "2i", 0.2044, 0.6995, 0.6196], ["O", "2i", 0.2317, 0.382, 0.7913], ["O", "2i", 0.2809, 0.0292, 0.8796], ["O", "2i", 0.2953, 0.6813, 0.8825], ["O", "2i", 0.3101, 0.2308, 0.1939], ["O", "2i", 0.3985, 0.5183, 0.3546], ["O", "2i", 0.4162, 0.7982, 0.0947], ["O", "2i", 0.4236, 0.8656, 0.3731]], "relaxed_in": "r²SCAN", "starting_structure": "a guess, made by putting other elements into another crystal's structure, and relaxing or resizing it with learned potentials"}, "values": {"host_band_gap_eV": 5.42, "stable_charges": [1, -1], "transition_levels": [{"charges": "+1/-1", "above_valence_band_eV": 3.61, "below_conduction_band_eV": 1.81}]}, "ground_state": {"method": "r²SCAN", "program": "our DFT code", "energy_above_hull_meV_per_atom": 0, "magnetic_order": "none"}, "notes_on_the_results": {"notes": ["VASP then ran HSE06 on four of the defect's structures and on the perfect cell, with the atoms held. Those are the states that were stable in r²SCAN or might become so, and the hybrid hasn't tested any other charge. The valence-band top is the perfect cell's highest level, moved by r²SCAN's step from its k-point to the true top, and the gap of 5.4 eV is HSE06's by our DFT code.", "As the Fermi level rises through the gap, the defect's charge goes from +1 to −1. (+1/−1) lies 3.61 eV above the valence-band top and 1.81 eV below the conduction-band bottom. It takes more than one electron at once (negative U), and there the charge 0 lies 1.32 eV higher.", "Counting from the valence-band top, the study from r²SCAN's energies, in the same gap, has (+1/−1) at 3.56 eV.", "At a charge of +1, it has 1 O at 0.98 Å. At a charge of −1, it has 3 Ba at 2.47 to 2.93 Å, 4 O at 2.83 to 2.91 Å and 2 Al at 2.88 to 3.00 Å.", "HSE06 often makes so wide a gap too narrow, by a few tenths of an eV or, in the widest, by over 2 eV, so levels may lie further from one edge or both than is given, and one just inside the true gap may be missed."]}, "run_times": {"this_property": ["Our DFT code, r²SCAN single point (32 atoms, 24 k-points): 9 s on 16 vCPUs (AMD EPYC).", "Our DFT code, HSE06 single point with band energies (32 atoms, 12 k-points, bands at 1 k-point): 2.8 min on 16 vCPUs (AMD EPYC).", "Our DFT code, r²SCAN single point with band energies (32 atoms, 48 k-points, bands at 4 k-points): 15 s on 16 vCPUs (AMD EPYC).", "Our DFT code, r²SCAN DFPT Γ-point phonons, permittivity and Born charges with their ground state (32 atoms, 24 k-points, further k-points of its own for the field's response): 89 s on 16 vCPUs (AMD EPYC).", "pydefect, finite-size charge corrections, 18 runs: 2 to 3 s each on 4 vCPUs, summing to 46 s.", "Its runs, timed or not, include those on the perfect crystal, and the semilocal search for the defect's structures."]}}